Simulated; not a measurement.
{"material": "amorphous SiO₂/largely crystalline HfO₂ with an oxide layer of 50% Ba and 50% Sc", "family": "dipole layers between amorphous silica and largely crystalline hafnia", "design": {"dopant": "Sc", "codopant": "Ba", "share": 50}, "added_cations_1e14_per_cm2": {"Ba": 3.63, "Sc": 3.63}, "method": "Learned potentials made this structure. NEP89 quenched the two films, and PET-MAD relaxed them, and then, with every mass set to 25 u, melted the middle of the stack at 5000 K, held it at 3200 K for 4.5 ps, cooled it to 1400 K in 9 ps and then to 100 K, and relaxed it. r²SCAN at 500 eV (PAW, Γ point, dipole correction) then relaxed it for up to 12 steps, towards 0.12 eV/Å. Atoms tagged 0 stayed where the potentials put them, and those tagged 2 moved as one body. The undoped stacks' and crystalline oxides' values were calculated beforehand in the DFT code, with the same PAW files. A threshold shift is the vacuum step of a blank, which is the same stack with a layer of HfO₂, less this stack's.", "check_against_measurements": "This method missed its check: for six elements, differences between mean shifts were 0.32 V off, where 0.25 was allowed and predicting no change gives 0.44. That supports a large change's direction, and not its size. The other quantities are unchecked. No measured shift was compared for Ba. Measured with Sc alone, in other stacks: −0.05 V for a whole film of its oxide, with fixed charge taken out (Adachi et al., ECS Transactions 11(4), 157, 2007).", "limits": "There is no silicon channel, gate metal or fixed charge, and the layer was put at the interface by hand. The potentials have no explicit long-range electrostatics. PET-MAD's energies favour large dipoles more than r²SCAN's do, so it probably exaggerates differences between layers. The slab's free faces can set its gap. The melt's height is fixed by an assumed volume for each oxide, which the added thickness mostly repeats.", "note": "This is one small glass. Its step scatters from glass to glass by 0.6 to 1.2 V, depending on the layer, so only the mean of many is a prediction. A state's shares are as the DFT code divides it among the atoms, and another division would give other shares.", "zero_of_the_shifts": "The blank only adds HfO₂ to HfO₂, which should shift nothing, yet its vacuum step lies 0.26 ± 0.05 V from that of the stack with no layer, for an unknown cause. So the zero of these shifts is unsure by about that much, and those from the blank were mostly more negative than the measured ones.", "threshold_shift_of_all_cells_V": {"mean": -0.88, "standard_error": 0.081, "cells": 128, "mean_from_the_stack_with_no_layer": -0.615}, "r2SCAN": {"vacuum_step_hafnia_less_silica_eV": -0.347, "slab_gap_eV": 3.969, "highest_filled_state_shares": {"O": 0.93, "Si": 0.03, "Hf": 0.03, "Ba": 0.01, "Sc": 0.0}, "lowest_empty_state_shares": {"O": 0.61, "Si": 0.14, "Hf": 0.02, "Ba": 0.19, "Sc": 0.04}, "threshold_shift_V": -1.443, "largest_force_left_eV_per_angstrom": 0.087, "dopants": {"Ba": {"effective_coordination_number": 5.02, "oxygen_bond_angstrom": 2.656, "share_of_its_oxygens_on_Si": 0.37, "share_of_its_oxygens_on_Hf": 0.63}, "Sc": {"effective_coordination_number": 4.93, "oxygen_bond_angstrom": 2.073, "share_of_its_oxygens_on_Si": 0.05, "share_of_its_oxygens_on_Hf": 0.95}}, "Si_O_Si_bridges": 46, "oxygens_on_one_Si": 4, "O_O_bonds": 0}, "structure_from_the_learned_potentials": {"cell_angstrom": [10.5, 10.5, 29.0], "elements": "O O Si O Si O Si O O O O Si O Si O O Si O O O O O O Si O O O O Si O O O Si Si Si O O Si O O Si O Si O O Si Si O O Si O Si Si O Si Si O O O O O O O O O O O Si O O Si Si Hf O O Hf O Hf Hf O O O O O O Hf O Hf O O O O O Hf Hf O Hf Hf O O Hf Hf O O Hf Hf Hf O O Hf O Hf O O O O O O Hf Hf O O O Hf O Hf O O O O O O O O O O O O Hf O O O Hf Hf Ba O Ba O Ba Sc O O O Ba Sc O Sc O O O O Sc", "tags": "111000110001001010101111110011110111101001001100010100001011100110110101222222112212222211212222122111211211212111222212121211211121111121121121111111111111111111", "positions_angstrom": [[7.106, 2.58, 10.253], [4.343, 5.413, 12.341], [0.492, 6.189, 10.777], [10.055, 2.446, 8.969], [4.059, 4.326, 6.019], [10.076, 6.903, 7.811], [3.262, 6.158, 11.403], [7.18, 0.943, 12.4], [9.13, 8.247, 5.932], [6.52, 6.773, 7.774], [8.006, 0.011, 5.864], [4.504, 8.836, 10.66], [5.602, 4.932, 5.953], [1.937, 6.441, 5.711], [1.156, 7.282, 9.76], [5.473, 0.71, 6.602], [5.956, 4.961, 12.234], [7.048, 4.171, 8.006], [9.596, 6.678, 11.499], [9.766, 10.467, 7.717], [9.262, 0.494, 10.254], [5.569, 7.945, 9.863], [3.762, 9.807, 9.605], [2.868, 0.662, 9.433], [4.811, 3.387, 9.374], [10.294, 8.951, 11.161], [3.003, 5.303, 5.173], [2.064, 6.485, 7.336], [7.383, 2.508, 11.879], [6.768, 5.826, 13.293], [2.054, 3.323, 9.182], [3.512, 7.779, 11.411], [3.913, 1.186, 6.446], [8.896, 8.12, 11.094], [6.387, 3.823, 9.509], [5.271, 9.691, 11.793], [1.684, 5.978, 11.895], [9.46, 9.825, 6.227], [6.396, 5.059, 10.618], [7.665, 1.368, 8.059], [1.809, 9.397, 5.969], [8.184, 7.899, 9.664], [6.841, 5.403, 6.951], [6.835, 9.361, 7.978], [7.829, 8.837, 12.062], [0.594, 3.306, 9.9], [6.793, 7.977, 8.833], [0.389, 10.054, 5.443], [3.007, 0.001, 5.736], [2.012, 1.77, 12.114], [3.948, 2.685, 5.727], [3.431, 4.164, 9.034], [1.074, 7.456, 8.172], [0.328, 6.162, 5.406], [9.141, 1.09, 8.733], [9.542, 6.713, 6.284], [0.975, 0.432, 12.161], [3.537, 4.511, 7.5], [3.104, 1.452, 10.887], [6.545, 9.601, 14.133], [0.082, 4.835, 10.017], [3.166, 1.264, 7.891], [1.465, 8.93, 7.531], [0.978, 2.853, 11.431], [3.34, 5.515, 9.925], [2.218, 7.992, 5.207], [8.744, 3.174, 12.244], [6.679, 9.911, 12.561], [8.254, 5.712, 6.171], [1.29, 0.225, 9.595], [6.946, 0.243, 7.108], [0.212, 10.45, 10.783], [9.765, 8.824, 23.39], [2.762, 2.326, 21.821], [8.01, 4.73, 23.816], [8.014, 0.916, 22.301], [9.76, 2.329, 21.818], [4.512, 0.916, 22.304], [7.984, 5.108, 18.324], [7.974, 1.134, 20.088], [2.762, 7.574, 21.804], [1.013, 9.968, 23.822], [10.105, 8.955, 17.914], [8.017, 9.973, 23.822], [9.764, 5.047, 22.002], [6.264, 8.825, 23.393], [6.262, 10.301, 22.012], [1.015, 6.162, 22.284], [2.899, 9.19, 18.365], [1.022, 8.901, 20.03], [4.51, 9.972, 23.827], [1.015, 6.405, 20.194], [9.768, 7.575, 21.802], [2.764, 3.58, 23.402], [6.263, 3.583, 23.397], [8.011, 2.287, 23.773], [2.696, 2.538, 19.767], [9.762, 3.581, 23.4], [9.765, 10.301, 22.006], [8.033, 3.684, 19.921], [10.0, 2.242, 16.441], [2.714, 2.139, 15.905], [4.515, 2.285, 23.778], [4.426, 3.633, 19.593], [6.315, 7.62, 19.644], [1.014, 0.915, 22.3], [9.799, 2.608, 19.7], [8.202, 5.98, 16.295], [1.013, 7.526, 23.76], [9.863, 7.771, 19.733], [1.014, 4.724, 23.818], [9.604, 7.436, 16.514], [8.876, 3.054, 15.153], [7.779, 8.8, 16.676], [6.263, 5.048, 21.996], [8.016, 7.532, 23.755], [6.259, 2.327, 21.817], [2.765, 5.045, 22.004], [2.632, 7.489, 19.615], [8.014, 6.165, 22.282], [2.626, 1.454, 18.065], [4.515, 4.729, 23.818], [8.079, 8.867, 19.631], [2.763, 8.823, 23.392], [9.515, 3.699, 17.873], [8.046, 10.365, 18.233], [1.009, 2.282, 23.774], [4.491, 6.782, 20.177], [9.816, 8.6, 14.807], [5.632, 9.074, 18.5], [6.265, 7.578, 21.803], [0.701, 6.393, 16.079], [1.055, 1.193, 20.223], [6.329, 1.072, 18.08], [4.13, 0.643, 16.156], [1.1, 3.675, 19.417], [4.517, 7.531, 23.755], [9.839, 1.098, 18.321], [6.34, 2.482, 19.605], [2.763, 10.299, 22.008], [7.974, 6.355, 20.095], [4.484, 1.078, 20.044], [4.514, 6.164, 22.283], [4.392, 0.105, 18.123], [1.65, 9.422, 14.439], [2.814, 5.995, 18.161], [9.433, 4.98, 13.793], [1.212, 3.468, 16.37], [6.074, 7.127, 15.496], [4.572, 4.822, 18.022], [8.391, 0.804, 16.324], [9.788, 6.322, 18.305], [6.168, 6.27, 18.114], [6.358, 2.454, 15.559], [8.3, 9.815, 15.101], [1.004, 0.874, 15.879], [1.098, 10.308, 18.629], [6.093, 3.34, 12.59], [4.02, 3.633, 16.447], [6.469, 3.74, 17.917], [2.556, 1.97, 13.614], [0.99, 5.103, 17.636]]}, "structure_after_r2SCAN": {"cell_angstrom": [10.5, 10.5, 29.0], "elements": "O O Si O Si O Si O O O O Si O Si O O Si O O O O O O Si O O O O Si O O O Si Si Si O O Si O O Si O Si O O Si Si O O Si O Si Si O Si Si O O O O O O O O O O O Si O O Si Si Hf O O Hf O Hf Hf O O O O O O Hf O Hf O O O O O Hf Hf O Hf Hf O O Hf Hf O O Hf Hf Hf O O Hf O Hf O O O O O O Hf Hf O O O Hf O Hf O O O O O O O O O O O O Hf O O O Hf Hf Ba O Ba O Ba Sc O O O Ba Sc O Sc O O O O Sc", "tags": "111000110001001010101111110011110111101001001100010100001011100110110101222222112212222211212222122111211211212111222212121211211121111121121121111111111111111111", "positions_angstrom": [[6.966, 2.507, 10.177], [4.388, 5.4, 12.304], [0.498, 6.211, 10.792], [10.055, 2.446, 8.969], [4.059, 4.326, 6.019], [10.076, 6.903, 7.811], [3.278, 6.143, 11.395], [7.131, 0.981, 12.348], [9.13, 8.247, 5.932], [6.52, 6.773, 7.774], [8.006, 0.011, 5.864], [4.462, 8.805, 10.559], [5.602, 4.932, 5.953], [1.937, 6.441, 5.711], [1.155, 7.295, 9.759], [5.473, 0.71, 6.602], [6.025, 5.023, 12.114], [7.048, 4.171, 8.006], [9.597, 6.68, 11.512], [9.766, 10.467, 7.717], [9.23, 0.468, 10.237], [5.528, 7.892, 9.805], [3.653, 9.69, 9.487], [2.825, 0.591, 9.37], [4.753, 3.367, 9.347], [10.279, 8.94, 11.154], [3.003, 5.303, 5.173], [2.064, 6.485, 7.336], [7.429, 2.498, 11.748], [6.866, 5.994, 13.024], [2.002, 3.343, 9.139], [3.535, 7.77, 11.42], [3.913, 1.186, 6.446], [8.878, 8.114, 11.134], [6.327, 3.792, 9.453], [5.258, 9.787, 11.549], [1.703, 6.004, 11.904], [9.46, 9.825, 6.227], [6.375, 5.062, 10.494], [7.665, 1.368, 8.059], [1.809, 9.397, 5.969], [8.153, 7.904, 9.705], [6.841, 5.403, 6.951], [6.835, 9.361, 7.978], [7.838, 8.92, 12.085], [0.566, 3.318, 9.912], [6.793, 7.977, 8.833], [0.389, 10.054, 5.443], [3.007, 0.001, 5.736], [2.036, 1.709, 12.009], [3.948, 2.685, 5.727], [3.385, 4.158, 9.026], [1.074, 7.456, 8.172], [0.328, 6.162, 5.406], [9.141, 1.09, 8.733], [9.542, 6.713, 6.284], [0.984, 0.41, 12.096], [3.537, 4.511, 7.5], [3.112, 1.385, 10.786], [6.323, 9.607, 13.971], [0.09, 4.857, 10.038], [3.166, 1.264, 7.891], [1.465, 8.93, 7.531], [1.039, 2.858, 11.413], [3.318, 5.516, 9.912], [2.218, 7.992, 5.207], [8.872, 3.073, 11.83], [6.583, 9.963, 12.438], [8.254, 5.712, 6.171], [1.24, 0.204, 9.542], [6.946, 0.243, 7.108], [0.188, 10.431, 10.75], [9.6, 8.46, 22.928], [2.596, 1.962, 21.359], [7.845, 4.366, 23.355], [7.849, 0.552, 21.84], [9.594, 1.965, 21.356], [4.347, 0.552, 21.843], [7.827, 4.75, 17.873], [7.783, 0.759, 19.624], [2.597, 7.21, 21.343], [0.848, 9.604, 23.36], [10.065, 8.537, 17.452], [7.851, 9.609, 23.361], [9.598, 4.683, 21.54], [6.099, 8.461, 22.932], [6.097, 9.937, 21.551], [0.85, 5.798, 21.823], [2.778, 8.801, 17.904], [0.888, 8.551, 19.605], [4.345, 9.608, 23.366], [0.871, 6.036, 19.727], [9.603, 7.211, 21.34], [2.599, 3.216, 22.941], [6.098, 3.219, 22.936], [7.846, 1.923, 23.312], [2.534, 2.184, 19.33], [9.596, 3.217, 22.938], [9.6, 9.937, 21.544], [7.875, 3.314, 19.487], [9.834, 1.86, 15.997], [2.566, 1.828, 15.57], [4.35, 1.921, 23.316], [4.263, 3.28, 19.187], [6.186, 7.273, 19.202], [0.848, 0.551, 21.838], [9.638, 2.229, 19.244], [8.05, 5.62, 15.89], [0.848, 7.162, 23.299], [9.741, 7.41, 19.28], [0.848, 4.36, 23.356], [9.466, 7.078, 16.103], [8.728, 2.626, 14.664], [7.705, 8.43, 16.221], [6.098, 4.684, 21.535], [7.851, 7.168, 23.294], [6.093, 1.963, 21.356], [2.6, 4.681, 21.542], [2.483, 7.126, 19.168], [7.849, 5.801, 21.821], [2.457, 1.065, 17.654], [4.35, 4.365, 23.357], [7.966, 8.493, 19.144], [2.598, 8.459, 22.931], [9.319, 3.308, 17.415], [7.805, 10.035, 17.807], [0.844, 1.918, 23.313], [4.345, 6.414, 19.698], [9.744, 8.219, 14.399], [5.576, 8.768, 18.029], [6.1, 7.214, 21.342], [0.554, 6.012, 15.628], [0.892, 0.843, 19.774], [6.132, 0.77, 17.62], [3.935, 0.24, 15.743], [0.936, 3.305, 18.945], [4.352, 7.167, 23.294], [9.679, 0.702, 17.894], [6.165, 2.158, 19.171], [2.598, 9.935, 21.547], [7.805, 5.993, 19.638], [4.307, 0.713, 19.601], [4.349, 5.8, 21.821], [4.23, -0.253, 17.694], [1.603, 8.985, 14.248], [2.652, 5.654, 17.707], [9.47, 4.706, 13.617], [1.016, 3.124, 15.934], [5.894, 6.97, 15.226], [4.428, 4.516, 17.646], [8.237, 0.428, 15.931], [9.648, 5.935, 17.873], [6.021, 5.955, 17.666], [6.174, 2.025, 15.162], [8.248, 9.476, 14.668], [0.852, 0.514, 15.448], [0.945, 9.948, 18.19], [6.268, 3.437, 12.544], [3.851, 3.277, 16.14], [6.293, 3.419, 17.5], [2.662, 1.91, 13.455], [0.841, 4.743, 17.217]]}, "run_times": ["melt and quench of 2 cells with the learned potential PET-MAD, 64 runs (162 atoms): 1,989 to 7,762 s each on 4 vCPUs (AMD EPYC, Intel Xeon).", "r²SCAN relaxation, 128 runs (162 atoms): 109 to 644 s each on 16 vCPUs (AMD EPYC, Intel Xeon).", "HSE06 single point, 4 runs (162 atoms): 524 to 730 s each on 16 vCPUs (AMD EPYC)."]}